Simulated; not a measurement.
{"formula": "CrTiNbO6", "space_group": "P4_2nm", "property": "band gap and magnetic moments under pressure", "method": {"name": "r²SCAN+U (U = 1 eV on Cr and 1.4 eV on Ti), from cells of slightly less and more volume with the shape and atoms relaxed, at 0 K", "program": "dft", "known_error": "In our tests of r²SCAN on nine mostly stiff crystals without moments, the gap's dE/d ln V was on average 1.0 eV from the measured one and its dE/dP 7 meV per GPa, though a soft crystal's error per GPa can be many times that, and those tests say nothing of a magnet's slopes."}, "notes": ["The remaining notes are on the crystal's structure and ground state.", "In our tests on oxides, the gap in r²SCAN with a U missed measured ones by 0.5 eV on average, and was about as often too wide as too narrow.", "r²SCAN+U can choose the wrong magnetic order, or give one to a crystal that really has none."], "caution": "Some of these results are doubtful; see the notes after them.", "structure": {"cell": {"a": 4.634, "c": 8.995}, "sites": [["Cr", "2a", 0, 0, 0], ["Ti", "2a", 0, 0, 0.3311], ["Nb", "2a", 0, 0, 0.667], ["O", "4c", 0.1943, 0.1943, 0.1685], ["O", "4c", 0.1951, 0.1951, 0.499], ["O", "4c", 0.1984, 0.1984, 0.8318]], "relaxed_in": "r²SCAN+U (U = 1 eV on Cr and 1.4 eV on Ti)", "starting_structure": "a calculated one from the Materials Project"}, "values": {"gap_slope_with_pressure_meV_per_GPa": -9.6, "gap_slope_with_log_volume_eV": 2.16, "least_direct_gap_slope_with_log_volume_eV": 1.99, "log_moment_slope_with_log_volume": 0.23, "hydrostatic_bulk_modulus_GPa": 226}, "ground_state": {"method": "r²SCAN+U", "program": "dft", "energy_above_hull_meV_per_atom": 7, "band_gap_eV": 2.1, "magnetic_order": "antiferromagnetic"}, "notes_on_the_results": {"notes": ["With 2% less and more volume (steps of 0.02 in ln V), and the shape and atoms relaxed, in the same magnetic order, the pressure changes by +4.76 and −4.30 GPa, which is a bulk modulus of 226 GPa. Each 1% of volume changes a by 0.39% and c by 0.21%.", "The r²SCAN+U gap changes by −44 meV when squeezed and by +42 meV when stretched, so dE/d ln V is 2.16 eV and dE/dP is −9.6 meV per GPa.", "The least direct gap changes by −40 meV when squeezed and by +39 meV when stretched, so its dE/d ln V is 1.99 eV and its dE/dP is −8.8 meV per GPa.", "The integral of the spin density's size, which is 0.35 μB per atom, changes by −0.45% when squeezed and by +0.47% when stretched, so d ln m/d ln V is 0.23.", "Its elastic constants didn't settle whether the structure is mechanically stable, and these results are for it with its symmetry kept."]}, "run_times": {"this_property": ["r²SCAN+U relaxation in a fixed cell, 7 runs (36 atoms, 108 k-points, spin-polarised): from 79 s (2 steps) to 3.9 min (8 steps) on 16 vCPUs (AMD EPYC), summing to 17 min.", "r²SCAN+U single point with band energies, 3 runs (36 atoms, 108 k-points, spin-polarised): from 77 s (bands at 49 k-points) to 1.9 min (bands at 71 k-points) on 16 vCPUs (AMD EPYC), summing to 4.6 min.", "Together these used 5.7 vCPU-hours."]}}